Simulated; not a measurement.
{"formula": "CaFeO2", "space_group": "P-42_1m", "property": "surface energy and band edges", "of": {"face": "(0 0 1)", "termination": "Ca, with 2 O at 1.03 Å beneath it as cut"}, "method": {"name": "r²SCAN+U (U = 2.5 eV on Fe) on a slab, with HSE06 for the band edges that are marked so", "program": "dft", "known_error": "Magnets with a gap are untested, and on ten faces of other crystals ionisation energies were on average 0.8 eV too low in r²SCAN and 0.4 eV off in HSE06, and up to 1.7 and 1.1 too low. No slab in those tests had a U."}, "notes": ["The slab was started in the crystal's magnetic order, and no other was tried at the face.", "The band edges are the crystal's own, and leave out the face's states in the gap.", "The moments are sizes, for each element's outermost atoms, however deep those lie. Each is within a sphere whose radius is about 0.4 of its atom's shortest bond, so a change in that bond at the face changes the value by that alone.", "The cut breaks 13.2 Ca–O (2.35 Å) bonds per nm², for the two new faces together.", "In the slab's middle, the orbitals that have a U started from the crystal's own filling. Near its faces they went on from a thinner slab's, which had started from that too. The free atoms were slightly shaken. The outer ions' other fillings weren't searched, and one may lie lower.", "The slab is bare and stoichiometric. A learned potential (PET-OMat) chose its cut and starting positions, from which r²SCAN+U relaxed it, with its middle held. A reconstruction may have been missed.", "The remaining notes are on the crystal's structure and ground state.", "In our tests on oxides, the gap in r²SCAN with a U missed measured ones by 0.5 eV on average, and was about as often too wide as too narrow.", "r²SCAN+U can choose the wrong magnetic order, or give one to a crystal that really has none."], "caution": "Some of these results are doubtful; see the notes after them.", "values": {"surface_energy_J_per_m2": 1.12, "ionisation_energy_eV": 2.4, "electron_affinity_eV": 0.12, "ionisation_energy_hse06_eV": 2.57, "electron_affinity_hse06_eV": -0.24, "gap_at_face_eV": 1.6, "empty_surface_states_below_conduction_bottom_eV": 0.68, "tensile_surface_stress_averaged_over_directions_N_per_m": -0.9, "outer_atoms_move_out_from_slab_middle_A": {"Ca": -0.29}, "moment_within_spheres_of_topmost_atoms_μB": {"Fe": 3.33}, "their_moment_within_spheres_in_the_crystal_μB": {"Fe": 3.35}}, "structure": {"cell": {"a": 5.507, "c": 3.379}, "sites": [["Ca", "2c", 0, 0.5, 0.4164], ["Fe", "2a", 0, 0, 0], ["O", "4e", 0.222, 0.722, 0.8883]], "relaxed_in": "r²SCAN+U (U = 2.5 eV on Fe)", "starting_structure": "a calculated one from the Materials Project", "slab": {"atoms": 48, "thickness_A": 20.3, "surface_cell": {"a": 5.51, "b": 5.51, "gamma": 90.0}}}, "ground_state": {"method": "r²SCAN+U", "program": "dft", "energy_above_hull_meV_per_atom": 35, "magnetic_order": "antiferromagnetic"}, "notes_on_the_results": {"notes": ["The lowest of the face's empty states lies only 0.80 eV under the vacuum level, and so may reach well outside the face.", "In HSE06 the crystal and the slab may have their open shells in different states, so its band edges are less sure.", "The remaining notes are on the crystal's structure and ground state.", "The lowest calculated mixture of competing phases rests on the fitted energy of Fe, with which that metal's compounds are usually off by 0.1 eV for each of its atoms, and seldom by over 0.3. Alloys and other metal-rich compounds of Fe are left out in r²SCAN+U, and one of them might lower the mixture."]}, "run_times": {"this_property": ["The learned potential PET-OMat, first guess at the structure, which DFT may not use (16 atoms): 11 s on 4 vCPUs (Intel Xeon).", "The learned potential PET-OMat, screening and relaxations of candidate slabs, 4 runs: from 41 s (at most 96 atoms, 1 face) to 3.7 min (at most 96 atoms, 10 faces) on 16 vCPUs, summing to 7.7 min.", "r²SCAN+U relaxation in a fixed cell, 10 runs (spin-polarised): from 21 s (16 atoms, 63 k-points, 5 steps) to 4.8 min (64 atoms, 6 k-points, cell with vacuum, 11 steps) on 16 vCPUs, summing to 18 min.", "r²SCAN+U single point, 3 runs (16 atoms, spin-polarised): from 28 s (4×4×4 k-mesh) to 44 s (72 k-points) on 4 vCPUs (Intel Xeon), summing to 1.8 min.", "r²SCAN+U single point, 10 runs (spin-polarised, cell with vacuum): from 8 s (32 atoms, 9 k-points) to 2.8 min (80 atoms, 9 k-points) on 16 vCPUs, summing to 9.9 min.", "r²SCAN+U single point with band energies, 3 runs (spin-polarised, cell with vacuum): from 3.1 min (80 atoms, 9 k-points, bands at 20 k-points) to 6.2 min (96 atoms, 8 k-points, bands at 22 k-points) on 16 vCPUs, summing to 13 min.", "r²SCAN+U single point with band energies (16 atoms, 32 k-points, bands at 1 k-point, spin-polarised): 21 s on 4 vCPUs (Intel Xeon).", "HSE06 single point with band energies (16 atoms, 32 k-points, bands at 1 k-point, spin-polarised): 32 s on 16 vCPUs (AMD EPYC).", "HSE06 single point, unfinished (64 atoms, 3 k-points, spin-polarised, cell with vacuum): 6.7 h on 16 vCPUs (Intel Xeon).", "HSE06 single point, 2 runs (spin-polarised, cell with vacuum): 10 min (32 atoms, 9 k-points) and 43 min (48 atoms, 4 k-points) on 16 vCPUs (AMD EPYC).", "Together these used 134 vCPU-hours.", "These runs were for 4 cuts of its faces together."]}}